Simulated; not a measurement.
{"formula": "C6H3KN2O4", "space_group": "Cc", "property": "dielectric response", "method": {"name": "r²SCAN perturbation theory for the field, and r²SCAN+rVV10 finite displacements for the vibrations, at 0 K", "program": "dft", "known_error": "In our tests against measurements, in r²SCAN, electronic permittivities of main-group and closed-shell compounds were typically 4% too high (65 crystals), and static ones from 20 to 40 were 16% off (20, mostly measured at room temperature), but no tested crystal was molecular or hydrogen-bonded."}, "notes": ["Any group that turns in the real crystal, and would add to the static permittivity, is held here in one orientation.", "The indices and the reflectance, at normal incidence, hold well below the gap and above the vibrations, and the polarisability is by Clausius and Mossotti's relation. A single permittivity is a mean over directions, and the single index and the reflectance follow from the mean electronic permittivity. The principal indices are listed lowest first, and the birefringence is their spread.", "Tensors have x along a and y in the plane of a and b, and a Born tensor is that of the atom at its site's listed position, with a row for each direction of the field. An element's sites are numbered in the structure's order.", "The listed frequencies are harmonic, at Γ and transverse, with each degenerate set given once. Stability away from Γ wasn't calculated.", "The static permittivity is for a cell that keeps its shape, so it leaves out any part from a piezoelectric strain.", "The remaining notes are on the crystal's structure and ground state.", "The gap in r²SCAN+rVV10 is typically 20 to 30% too narrow, by our tests."], "caution": "Some of these results are doubtful; see the notes after them.", "structure": {"cell": {"a": 4.207, "b": 12.348, "c": 13.736, "beta": 91.99}, "sites": [["K", "4a", 0, -0.0004, 0], ["C", "4a", -0.0008, 0.4406, 0.7489], ["C", "4a", 0.0984, 0.2716, 0.1069], ["C", "4a", 0.1803, 0.2838, 0.8161], ["C", "4a", 0.3156, 0.216, 0.1814], ["C", "4a", 0.3964, 0.2276, 0.8904], ["C", "4a", 0.4977, 0.2753, 0.2488], ["O", "4a", 0.0656, 0.2064, 0.4429], ["O", "4a", 0.0902, 0.3714, 0.1021], ["O", "4a", 0.4045, 0.128, 0.8956], ["O", "4a", 0.4308, 0.2942, 0.5544], ["N", "4a", 0.1784, 0.3919, 0.8177], ["N", "4a", 0.3193, 0.1078, 0.1801], ["H", "4a", -0.0001, 0.4718, 0.2488], ["H", "4a", 0.244, 0.2497, 0.4975], ["H", "4a", 0.4973, 0.363, 0.2487]], "relaxed_in": "r²SCAN+rVV10", "starting_structure": "a measured one from the Crystallography Open Database"}, "values": {"static_permittivity": 21.8, "electronic_permittivity": 2.65, "ionic_permittivity": 19.1, "refractive_index": 1.63, "principal_refractive_indices": [1.422, 1.67, 1.773], "birefringence": 0.35, "reflectance_below_the_gap": 0.057, "electronic_polarisability_Å3_per_formula_unit": 15.1, "static_permittivity_tensor": [[34.8, 0, 26.8], [0, 3.92, 0], [26.8, 0, 26.6]], "electronic_permittivity_tensor": [[2.51, 0, 0.55], [0, 2.79, 0], [0.55, 0, 2.66]], "born_charges_e": [{"site": "K", "mean": 1.32, "tensor": [[1.08, 0.11, 0.11], [0.07, 1.59, 0.07], [-0.01, 0.13, 1.29]]}, {"site": "C1", "mean": 0.5, "tensor": [[0.19, 0, 0.01], [0, 1.09, 0], [0.1, 0, 0.22]]}, {"site": "C2", "mean": 1.68, "tensor": [[1.35, 0.32, 1.04], [0.2, 2.08, 0.11], [1.05, 0.28, 1.63]]}, {"site": "C3", "mean": 0.28, "tensor": [[0.27, 0.28, 0.07], [-0.02, 0.29, -0.03], [0.07, 0.33, 0.28]]}, {"site": "C4", "mean": 0.29, "tensor": [[0.28, 0.27, 0.08], [-0.03, 0.29, -0.04], [0.08, 0.32, 0.29]]}, {"site": "C5", "mean": 1.69, "tensor": [[1.37, 0.31, 1.04], [0.2, 2.07, 0.1], [1.05, 0.26, 1.64]]}, {"site": "C6", "mean": -0.34, "tensor": [[-0.42, 0, -0.44], [0, -0.06, 0], [-0.43, 0, -0.55]]}, {"site": "O1", "mean": -1.6, "tensor": [[-1.72, -0.01, -1.27], [0.35, -1.07, 0.36], [-1.26, 0.01, -2.0]]}, {"site": "O2", "mean": -1.22, "tensor": [[-0.85, -0.07, -0.22], [0.15, -1.86, 0.17], [-0.2, -0.02, -0.96]]}, {"site": "O3", "mean": -1.21, "tensor": [[-0.85, -0.07, -0.22], [0.15, -1.83, 0.17], [-0.2, -0.01, -0.96]]}, {"site": "O4", "mean": -1.6, "tensor": [[-1.71, 0, -1.25], [0.35, -1.1, 0.37], [-1.23, 0.03, -2.0]]}, {"site": "N1", "mean": -0.64, "tensor": [[-0.46, -0.21, -0.12], [0.15, -0.95, 0.13], [-0.18, -0.2, -0.52]]}, {"site": "N2", "mean": -0.64, "tensor": [[-0.47, -0.2, -0.12], [0.15, -0.95, 0.13], [-0.19, -0.19, -0.52]]}, {"site": "H1", "mean": 0.11, "tensor": [[0.1, 0, -0.07], [0, 0.09, 0], [-0.03, 0, 0.13]]}, {"site": "H2", "mean": 1.23, "tensor": [[1.64, 0.77, 1.35], [0.11, 0.24, 0.13], [1.37, 0.83, 1.83]]}, {"site": "H3", "mean": 0.16, "tensor": [[0.2, 0, 0.02], [0, 0.09, 0], [0.01, 0, 0.18]]}], "infrared_active_frequencies_cm-1": [24, 41, 55, 59, 65, 70, 75, 93, 102, 105, 117, 129, 131, 139, 153, 155, 170, 178, 179, 192, 204, 210, 211, 218, 229, 254, 338, 349, 354, 400, 409, 457, 478, 478, 504, 504, 507, 592, 649, 682, 705, 714, 717, 719, 769, 785, 821, 823, 824, 826, 833, 857, 899, 916, 943, 943, 987, 987, 990, 1010, 1011, 1098, 1101, 1222, 1227, 1260, 1264, 1288, 1301, 1319, 1321, 1323, 1323, 1396, 1408, 1426, 1433, 1486, 1487, 1563, 1564, 1575, 1580, 1606, 1607, 1666, 1676, 1749, 1766, 3201, 3201, 3210, 3210], "permittivity_that_each_adds": [0.37, 0.03, 0.02, 2.68, 0.0, 4.55, 3.08, 0.0, 0.1, 0.0, 0.0, 0.01, 0.1, 0.0, 0.27, 0.0, 0.0, 1.15, 0.0, 0.25, 0.1, 0.03, 0.01, 0.01, 0.02, 1.55, 0.0, 0.0, 1.98, 0.0, 0.29, 0.65, 0.89, 0.0, 0.03, 0.0, 0.0, 0.47, 0.0, 0.19, 0.03, 0.01, 0.03, 0.0, 0.1, 0.0, 0.0, 0.0, 0.0, 0.0, 0.0, 0.0, 0.01, 0.0, 0.0, 0.01, 0.0, 0.0, 0.0, 0.0, 0.0, 0.0, 0.0, 0.0, 0.0, 0.0, 0.0, 0.01, 0.0, 0.0, 0.0, 0.0, 0.0, 0.01, 0.0, 0.0, 0.0, 0.0, 0.0, 0.0, 0.01, 0.0, 0.0, 0.0, 0.0, 0.0, 0.0, 0.01, 0.03, 0.0, 0.0, 0.0, 0.0], "other_optical_frequencies_cm-1": [], "highest_polar_longitudinal_frequency_cm-1": 3210}, "ground_state": {"method": "r²SCAN+rVV10", "program": "dft", "energy_above_hull_meV_per_atom": 185, "magnetic_order": "none"}, "notes_on_the_results": {"notes": ["Of the 19.1 that the ions add to the mean permittivity, 4.55 comes from the vibration at 70 cm⁻¹ (kinetic energy 36% K, 27% C, 20% O and 14% N), 3.08 from that at 75 cm⁻¹ (32% K, 26% C, 25% O and 14% N) and 2.68 from that at 59 cm⁻¹ (47% K, 27% O and 13% C). The lowest vibration that adds 0.1 or more is at 24 cm⁻¹ (56% K, 28% O and 13% C), and adds 0.37. The polar vibrations' mean frequency, weighted by what each adds and taken over inverse squares, is 79 cm⁻¹.", "The lowest optical vibration's kinetic energy is 56% K, 28% O and 13% C, and the highest one's 92% H.", "The lowest vibration at Γ, at 24 cm⁻¹, is too near zero to tell whether the crystal would distort.", "A proton lies in a short hydrogen bond, which harmonic vibrations describe poorly."]}, "run_times": {"this_property": ["r²SCAN+rVV10 finite-difference Γ-point phonons with their ground state (32 atoms, 48 k-points): 8.1 min on 16 vCPUs (AMD EPYC).", "r²SCAN DFPT permittivity and Born charges with their ground state (32 atoms, 48 k-points, further k-points of its own for the field's response): 21 s on 16 vCPUs (AMD EPYC).", "Together these used 2.3 vCPU-hours."]}}